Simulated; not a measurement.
{"formula": "K2Cu3(SeO3)4", "space_group": "P-1", "property": "magnetic ground state among collinear orders", "method": {"name": "r²SCAN+U (U = 3 eV on Cu)", "program": "dft", "known_error": "It can choose the wrong order, or give one to a crystal that really has none, and on three antiferromagnets of divalent Cu in our tests, r²SCAN with a U made the strongest coupling 1.3 to 1.9 times the measured one. Its competing phases and elements may have used one too. Put on one zero, their energies agreed within 0.13 meV per atom in nine of ten, but about one magnetic run in fifty ended in another state."}, "notes": ["The moments are spins alone, and a site's is that within a sphere whose radius is about 0.4 of its atom's shortest bond.", "A label such as Cu1 counts that element's sites, in the structure's order.", "In our tests on ten oxides and oxychlorides of divalent Cu, the gap in r²SCAN with a U missed measured ones by 0.4 eV on average, and was from 1.0 too narrow to 0.4 too wide."], "caution": "Some of these results are doubtful; see the notes after them.", "values": {"magnetic_order": "antiferromagnetic", "kind_of_order_is_decided_in_this_method": true, "net_moment_μB_per_formula_unit": 0.0, "site_moments_μB": {"Cu1": [0.73, -0.73], "Cu2": [0.69, -0.69], "O1": [0.04, -0.04], "O2": [0.05, -0.05], "O3": [0.12, -0.12], "O4": [0.07, -0.07], "O6": [0.04, -0.04]}, "list_of_orders": [{"order": "the ground state's order (spins opposed in none of the Cu1–Cu2 pairs at 3.56 Å, all at 3.73 Å, none of the Cu2–Cu2 pairs at 5.21 Å, all at 5.88 Å and none at 5.92 Å)", "energy_meV_per_magnetic_atom": -6.2}, {"order": "spins opposed in none of the Cu1–Cu2 pairs at 3.56 Å, all at 3.73 Å, all of the Cu2–Cu2 pairs at 5.21 Å, none at 5.88 Å and all at 5.92 Å", "energy_meV_per_magnetic_atom": -6.1}, {"order": "spins opposed in none of the Cu1–Cu2 pairs at 3.56 Å, all at 3.73 Å, all of the Cu2–Cu2 pairs at 5.21 Å, all at 5.88 Å and none at 5.92 Å", "energy_meV_per_magnetic_atom": -6.1}, {"order": "spins opposed in all of the Cu1–Cu2 pairs at 3.56 Å, none at 3.73 Å, none of the Cu2–Cu2 pairs at 5.21 Å, none at 5.88 Å and all at 5.92 Å", "energy_meV_per_magnetic_atom": -1.3}, {"order": "parallel spins", "energy_meV_per_magnetic_atom": 0}]}, "structure": {"cell": {"a": 5.447, "b": 7.186, "c": 8.389, "alpha": 96.01, "beta": 108.47, "gamma": 92.64}, "sites": [["K", "2i", 0.1504, 0.5845, 0.2932], ["Cu", "1a", 0, 0, 0], ["Cu", "2i", 0.3969, 0.7373, 0.7781], ["Se", "2i", 0.199, 0.1352, 0.4175], ["Se", "2i", 0.4272, 0.1901, 0.8722], ["O", "2i", 0.0508, 0.7243, 0.6115], ["O", "2i", 0.116, 0.9709, 0.2428], ["O", "2i", 0.2715, 0.2143, 0.0284], ["O", "2i", 0.272, 0.76, 0.9732], ["O", "2i", 0.3745, 0.38, 0.7748], ["O", "2i", 0.4407, 0.2797, 0.3961]], "relaxed_in": "r²SCAN+U (U = 3 eV on Cu)", "starting_structure": "a calculated one from the Materials Project"}, "ground_state": {"method": "r²SCAN+U", "program": "dft", "energy_above_hull_meV_per_atom": 0}, "notes_on_the_results": {"notes": ["By their coarse meshes of k-points, the list's energies can be several meV off.", "Spins are parallel out to 3.56 Å, and opposed in all of the Cu1–Cu2 pairs at 3.73 Å and in all of the Cu2–Cu2 pairs at 4.84 Å. The spins form alternating (−1 1 2) layers, 3.3 Å apart.", "This is the lowest state found from 18 collinear starts. The list's distances and energies, per Cu, are from rougher runs with fewer k-points, on the structure relaxed from parallel spins. With the full k-points, and relaxed only where that promised a gain, this state lies 6.2 meV per Cu below parallel spins. Relaxing this order promised next to no gain, so its structure is the one to which the parallel start relaxed. The list leaves out further states, from −6.1 up.", "The electrons with a U may settle in several states, and this is the lowest that a search found in this cell."]}}